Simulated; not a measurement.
{"formula": "ZnMo2O7", "space_group": "P2_1", "property": "spin–orbit splittings at the band edges", "method": {"name": "r²SCAN with spin–orbit coupling", "program": "dft", "known_error": "In our tests on 11 semiconductors with no atom heavier than tellurium, r²SCAN's split-off energies were typically 5% under the measured ones (in Carrier and Wei, arXiv:cond-mat/0403409), while its gaps are usually too narrow, and its spin splittings have had only one test against measurement (Sakano et al., arXiv:1205.3005)."}, "notes": ["The bands, and so the gap, were made self-consistent with spin–orbit coupling, with no atom moved.", "Coordinates of k are in the reciprocal axes of the conventional cell.", "The remaining notes are on the crystal's structure and ground state.", "In a wide-gap oxide of Ti, V, Nb, Ta, Mo or W, the gap in r²SCAN is typically 0 to 15% below the measured edge of absorption, by our tests."], "caution": "The crystal's structure or ground state is in some doubt; see the notes after the results.", "values": {"r²SCAN_gap_without_the_coupling_eV": 3.74, "r²SCAN_gap_with_the_coupling_eV": 3.72, "valence_top_at": "Γ", "conduction_bottom_at": "near k = (0.36, 0.2, 0.04)", "valence_spin_splitting_meV": 0, "valence_spin_splitting_coefficient_α_eV_Å": "under 0.05", "conduction_spin_splitting_meV": 30}, "structure": {"cell": {"a": 5.778, "b": 6.859, "c": 8.021, "beta": 109.59}, "sites": [["Zn", "2a", -0.1157, 0, 0.1164], ["Mo", "2a", 0.0175, 0.5234, 0.289], ["Mo", "2a", 0.5367, 0.4662, 0.714], ["O", "2a", 0.02, 0.4342, 0.0816], ["O", "2a", 0.1997, 0.0982, 0.2811], ["O", "2a", 0.1888, 0.8834, 0.6582], ["O", "2a", 0.1098, 0.2589, 0.7372], ["O", "2a", 0.304, 0.491, 0.4921], ["O", "2a", 0.3637, 0.7299, 0.2418], ["O", "2a", 0.4374, 0.5592, 0.8848]], "relaxed_in": "r²SCAN", "starting_structure": "a calculated one from the Materials Project"}, "ground_state": {"method": "r²SCAN", "program": "dft", "energy_above_hull_meV_per_atom": 70, "magnetic_order": "none"}, "notes_on_the_results": {"notes": ["Without the coupling, neither edge is a threefold level that lies clear of the other bands, so no split-off energy is given.", "Spins at the valence edge: the band's two branches lie within 1 meV of each other. Near Γ they have no splitting that is linear in k, or one with a coefficient under 0.05 eV Å. The fit gives about 0.029, which is too small to be resolved here.", "Spins at the conduction edge: the band's two branches lie 30 meV apart. The edge is a valley away from the k-points at which time reversal makes them meet, so it has no linear coefficient. Of such points the band comes nearest to the edge at the zone-boundary point k = (0.5, 0.5, 0), 12 meV higher, near which its branches part by 2αk, with α of 0.12 eV Å along [0 1 0] and next to nothing across it.", "The remaining notes are on the crystal's structure and ground state.", "The crystal's relaxation moved far from the starting structure."]}, "run_times": {"this_property": ["r²SCAN+SOC single point with band energies (20 atoms, 36 k-points, with a search for the band edges over many further k-points): 87 s on 16 vCPUs (AMD EPYC)."]}}